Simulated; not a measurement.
{"formula": "SrBi2O6", "space_group": "P6_3/mcm", "property": "refractive index and optical absorption", "method": {"name": "r²SCAN by independent particles, moved to HSE06's gap, without excitons, local fields, phonons or spin–orbit coupling", "program": "dft", "known_error": "In our tests on 54 crystals with direct gaps over 1.2 eV, it missed the refractive index measured below the gap by 3% on average, while Abbe numbers were about a quarter too high, and absorption near the edge was often only half the measured."}, "notes": ["If p, d or f levels of Bi form a band edge, spin–orbit coupling mixes them, which can brighten a weak or forbidden transition, though not one that parity forbids, and can shrink the spread between polarisations.", "The onsets share the error of HSE06's gap. In our tests on 150 semiconductors to which it gave 1 to 4 eV, HSE06 missed the measured gap by 0.3 eV on average, and was up to about 1 eV too narrow in ionic ones.", "The remaining notes are on the crystal's structure and ground state.", "The gap in r²SCAN is typically 20 to 30% too narrow, by our tests."], "caution": "The crystal's structure or ground state is in some doubt; see the notes after the results.", "values": {"refractive_index_at_long_wavelengths": 2.0, "electronic_permittivity": 3.99, "refractive_index_at_589_nm": 2.08, "refractive_index_at_589_nm_by_polarisation": {"across c": 2.1, "along c": 2.04}, "birefringence_at_long_wavelengths": 0.066, "birefringence_at_589_nm": 0.064, "abbe_number": 14, "onset_of_direct_absorption_at_1_per_μm_eV": 3.11, "onset_above_band_gap_eV": 0.51, "onset_of_direct_absorption_at_10_per_μm_eV": 3.61, "direct_absorption_at_589_nm_per_μm": 0, "efficiency_of_an_ideal_solar_cell_0.5_μm_thick_by_direct_absorption_percent": 3.0}, "structure": {"cell": {"a": 5.547, "c": 10.947}, "sites": [["Sr", "2a", 0, 0, 0.25], ["Bi", "4d", "1/3", "2/3", 0], ["O", "12k", 0.3694, 0, 0.1068]], "relaxed_in": "r²SCAN", "starting_structure": "a guess, made by putting other elements into another crystal's structure, and relaxing or resizing it with learned potentials"}, "ground_state": {"method": "r²SCAN", "program": "dft", "energy_above_hull_meV_per_atom": 31, "magnetic_order": "none"}, "notes_on_the_results": {"notes": ["Every transition is moved up by 0.90 eV, which makes the least direct gap 2.87 eV, as in HSE06. The band gap in HSE06 is 2.60 eV, and without phonons nothing is absorbed between the two.", "The transition across r²SCAN's least direct gap, at Γ, is forbidden or nearly so: its Kane energy 2|p|²/m is under 0.01 eV. The first transition at that point whose mean Kane energy is 1 eV or more lies 0.34 eV higher.", "Some polarisation reaches 1 per μm at 3.08 eV, and at 3.19 eV all of them do, a spread of 0.11 eV. By axis, it is first reached at 3.19 eV across c and 3.08 eV along c.", "Up to 10 eV, the mean ε₂, smoothed, has peaks of 2.7 at 4.6 eV, 2.6 at 6.4 eV, 3.0 at 7.7 eV and 7.1 at 8.9 eV.", "Sunlight (AM1.5G) offers 5.1 mA/cm² above the band gap of 2.60 eV, of which a film 500 nm thick on a mirror, with no reflection at its front, absorbs 1.5 by direct transitions. With only the radiative loss of a perfect absorber with that gap, a film's efficiency would be 3.0%.", "The remaining notes are on the crystal's structure and ground state.", "Another structure of this formula, a measured one (COD 1544910) in space group P-31m, lies 10 meV per atom below the crystal."]}, "run_times": {"this_property": ["HSE06 single point with band energies (18 atoms, 48 k-points, bands at 4 k-points): 22 s on 16 vCPUs (AMD EPYC).", "r²SCAN single point with independent-particle optics, 2 runs (18 atoms, 75 k-points): 11 s (1 k-point for the optics, 38 empty bands) and 3.3 min (70 empty bands) on 4 vCPUs (AMD EPYC).", "Together these used 20 vCPU-minutes."]}}